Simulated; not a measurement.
{"formula": "In3AlAs4", "space_group": "P-43m", "property": "a dopant's or impurity's charge states, levels and formation energy", "of": {"defect": "C on Al's site"}, "series": ["Guests on Al's site in In3AlAs4 (P-43m)", "C on Al's site in different crystals"], "results": {"r²SCAN+rVV10": {"method": {"name": "r²SCAN+rVV10 supercell at one k-point, searched from several starting structures in PBEsol, corrected for its size, and set against HSE06's band edges, with the energies of the states that are stable or nearly so from a larger supercell of 96 atoms at four k-points", "program": "VASP 6.6.1 for the supercells and the alignment of the band edges, and our DFT code for the host's permittivities, gap in HSE06 and competing phases, with our own scripts for the search, the relaxations and the size correction", "known_error": "As it's run here, 16 levels of single donors were 0.12 eV from measured ones on average, or 39% of their mean depth. It gave no value for 4 more, which may be the harder ones. The tests of the method as it's run here weren't blind: the calculation, and our rules for which values count, were refined after results on those cases had been seen, though nothing was fitted to them. With earlier builds and no larger supercell, a blind test missed our pass mark on 20 donors, whose depths were 0.15 eV from measured ones on average (75% of the mean depth). Formation energies were checked only for 8 interstitial 3d metals in Si, and were 0.43 eV (16%) from measured ones on average, and mostly too low.", "formation_energies": "They are VASP's, all raised by 0.02 eV, which is our DFT code's difference from it on single points at a charge of +1, each with its own elements. That is because VASP's PAW files here are lighter."}, "values": {"host_band_gap_in_HSE06_eV": 1.04, "stable_charges": [1, 0], "transition_levels": [{"charges": "+1/0", "above_valence_band_eV": 0.97, "below_conduction_band_eV": 0.07}], "formation_energy_with_fermi_level_at_valence_band_top_eV": {"+1": 3.55, "0": 4.52, "-1": 5.77}, "formation_energy_with_fermi_level_in_mid_gap_eV": 4.07, "growth_for_these_energies": {"favours_the_defect": "most", "chemical_potentials_from_elements_at_0_K_eV": {"C": 0.0, "Al": -1.22}, "in_equilibrium_with": ["the phases into which the crystal would decompose, in its place", "elemental As", "elemental C", "solid AlAs from the Materials Project"]}, "unpaired_electrons": {"+1": 0, "0": 1}}, "bader_charges": {"method": "Bader's partition of r²SCAN+rVV10's density in our DFT code, on VASP's structures and spins, in units of e. They are usually much smaller than formal charges.", "by_the_cell's_charge": {"+1": {"guest": -0.82, "atom_that_it_replaces": 2.08, "nearest_neighbours": [{"element": "As", "count": 4, "mean_charge": -0.32, "in_the_perfect_crystal": -1.15}]}, "0": {"guest": -0.7, "atom_that_it_replaces": 2.08, "nearest_neighbours": [{"element": "As", "count": 4, "mean_charge": -0.4, "in_the_perfect_crystal": -1.15}]}}}, "second_code": {"method": "Our DFT code repeated the stable states in r²SCAN+rVV10 as single points on VASP's structures and spins, with its own PAW files and its own energies of the elements. It then searched each for a lower electronic state, with the spin free and the atoms held. The structures, the band edges, any change in a larger supercell and any hydrogen-like estimate are taken from the first calculation, so those aren't checked.", "levels_above_valence_band": {"(+1/0)": {"VASP_eV": 0.97, "dft_eV": 0.98, "difference_as_percent_of_the_gap": 1.4}}, "formation_energy_from_the_elements_in_mid_gap": {"VASP_eV": 5.26, "dft_eV": 5.29, "difference_as_percent": 0.4}, "search_by_charge": {"+1": "It found no state more than 0.05 eV lower.", "0": "It found no state more than 0.05 eV lower."}}, "g0w0": {"method": "Our DFT code ran G₀W₀ from r²SCAN, without spin–orbit coupling, on the host's own cell, with a k-mesh of 3×3×3, and on the defect's closed shells, with the supercell's 48 sites and one k-point. A closed shell's quasiparticle gives the level with the atoms held, and our own code corrects that for the cell's size, taking its charge as a point. VASP's energy of the relaxation that follows is added where an electron leaves, and subtracted where one arrives. A level that takes several electrons at once is the mean of its steps. These levels weren't converged in the cell's size or checked against measurements, and a d or f level can depend strongly on the functional from which G₀W₀ starts.", "host's_gap_eV": 1.07, "levels": {"(+1/0)": {"r²SCAN+rVV10's_level_as_percent_of_HSE06's_gap": 93, "G₀W₀'s_level_above_its_valence_band_eV": 1.15, "as_percent_of_its_gap": 107, "steps": [{"from_charge": 1, "to_charge": 0, "G₀W₀'s_level_with_the_atoms_held_eV": 1.46, "r²SCAN+rVV10's_relaxation_energy_eV": 0.16, "change_in_a_larger_supercell_eV": -0.15}]}}}}, "HSE06": {"method": {"name": "HSE06 supercell at one k-point, with the atoms relaxed from where r²SCAN+rVV10 left them after a search in PBEsol, and corrected for its size, with r²SCAN+rVV10's changes of energy in a larger supercell of 96 atoms at four k-points", "program": "Our DFT code, after the semilocal runs in VASP 6.6.1, with our own scripts for the search, the relaxations and the size correction", "known_error": "As it's run here, 19 levels of single donors were 0.10 eV from measured ones on average, or 32% of their mean depth. It gave no value for 1 more, which may be the harder ones. The tests of the method as it's run here weren't blind: the calculation, and our rules for which values count, were refined after results on those cases had been seen, though nothing was fitted to them. With an earlier build of VASP, no larger supercell and the atoms held, a blind test missed our pass mark on 20 donors, whose depths were 0.13 eV from measured ones on average (59% of the mean depth)."}, "values": {"host_band_gap_eV": 1.04, "stable_charges": [1, 0], "transition_levels": [{"charges": "+1/0", "rests_on": "a hydrogen-like model with r²SCAN's band mass", "above_valence_band_eV": 1.04, "below_conduction_band_eV": 0.0, "kind": "shallow donor"}]}}, "DD-RSH-CAM": {"method": {"name": "DD-RSH-CAM supercell at one k-point, with the atoms relaxed from where r²SCAN+rVV10 left them after a search in PBEsol, and corrected for its size, with r²SCAN+rVV10's changes of energy in a larger supercell of 96 atoms at four k-points", "program": "Our DFT code, after the semilocal runs in VASP 6.6.1, with our own scripts for the search, the relaxations and the size correction", "known_error": "As it's run here, 20 levels of single donors were 0.15 eV from measured ones on average, or 50% of their mean depth, and mostly too deep. The tests of the method as it's run here weren't blind: the calculation, and our rules for which values count, were refined after results on those cases had been seen, though nothing was fitted to them. With an earlier build of VASP, no larger supercell and the atoms held, a blind test missed our pass mark on 17 donors, whose depths were 0.19 eV from measured ones on average (79% of the mean depth)."}, "values": {"host_band_gap_eV": 1.15, "stable_charges": [1, 0], "transition_levels": [{"charges": "+1/0", "above_valence_band_eV": 1.08, "below_conduction_band_eV": 0.07}]}}}, "agreement": "The functionals r²SCAN+rVV10, HSE06 and DD-RSH-CAM agree that this defect can turn positive (a donor level), and that it is stable at a charge of +1 and 0. A level counts here however deep it is, and needn't dope the crystal. The one level that can be compared is (+1/0): r²SCAN+rVV10, HSE06 and DD-RSH-CAM put it 93%, 100% and 94% of the way up their gaps, and differ by 7% of the gap. In HSE06 it is taken as shallow, with a hydrogen-like model's depth. These results aren't independent: the hybrids start from r²SCAN+rVV10's structures and spins, or from each other's, and try no other charge, and r²SCAN+rVV10 takes HSE06's band edges.", "formation_energy_from_the_elements_in_mid_gap": {"about": "The guest comes from its element at 0 K, and any atom that it replaces returns to its own, so no compound limits their chemical potentials. The Fermi level is in the middle of HSE06's gap, and each method has its own lowest charge there. The elements have r²SCAN's structures and magnetic orders in each method, but for weak moments and moves worth under 0.05 eV, and any change that r²SCAN found in a larger supercell is added in each. Unless it's noted otherwise, the r²SCAN and rev-vdW-DF2 values are VASP's, shifted by our DFT code's difference from it on single points in r²SCAN. The HSE06 value comes from the same code and supercells as its levels, with no dispersion forces. The rev-vdW-DF2 value comes from single points in VASP on r²SCAN's structures and spins, at each charge within 0.5 eV of the lowest in r²SCAN. HSE06's and rev-vdW-DF2's formation energies haven't been checked against measurements.", "r²SCAN+rVV10": {"program": "VASP, shifted towards our DFT code", "charge": 1, "energy_eV": 5.29}, "HSE06": {"program": "our DFT code", "charge": 1, "energy_eV": 5.33, "by_charge_with_fermi_level_at_valence_band_top_eV": {"+1": 4.81}}, "rev-vdW-DF2": {"program": "VASP, shifted towards our DFT code", "charge": 1, "energy_eV": 4.57}, "agreement": {"on_the_sign": "they agree", "spread_eV": 0.76, "spread_as_percent_of_the_mean_size": 15}}, "explaining_quantities": {"about": "These are for the first supercell, and the charges that came out stable, except those whose energy is only an estimate. Each functional relaxes from the last one's structure, and stops once it's predicted to gain under 8 meV more (16 in r²SCAN, after its first step), so distances may be a few hundredths of an Å off its own minimum, or still the last one's. One k-point can split bonds that should be equal, by as much as 6% for a soft centre in a narrow gap, and so a splitting of that size doesn't show a real distortion. A guest's move off its site may be false too. Orbitals are Kohn–Sham ones at the supercell's one k-point, which misses the band edges, and count from that functional's own valence-band top with no correction for the cell's charge, so they aren't transition levels. The nearest atoms needn't all be bonded.", "host_band_edges_on_r²SCAN+rVV10's_structure_with_the_mean_potentials_aligned": {"r²SCAN+rVV10": {"valence_band_top_eV": 0.0, "conduction_band_bottom_eV": 0.74}, "HSE06": {"valence_band_top_eV": -0.17, "conduction_band_bottom_eV": 0.87}}, "host_static_permittivity_in_r²SCAN_principal_values": [13.6, 13.6, 13.6], "r²SCAN+rVV10": {"moments_and_shares": "within VASP's atomic spheres", "nearest_atoms_of_the_replaced_atom_Å": {"As": [2.48, 2.48, 2.48, 2.48]}, "by_charge": {"+1": {"no_atom_moved_in_this_functional": true, "nearest_atoms_Å": {"As": [2.09, 2.09, 2.09, 2.1]}, "guest_off_its_site_Å": 0.02, "largest_move_of_a_host_atom_Å": 0.4, "the_cell's_moment_μB": 0, "highest_filled_orbital": {"eV": -0.43, "percent_on_the_guest": 0}, "lowest_empty_orbital": {"eV": 1.16, "percent_on_the_guest": 18}}, "0": {"nearest_atoms_Å": {"As": [2.12, 2.14, 2.14, 2.15]}, "guest_off_its_site_Å": 0.01, "largest_move_of_a_host_atom_Å": 0.34, "the_cell's_moment_μB": 1, "moment_on_the_guest_μB": 0.12, "highest_filled_orbital": {"eV": 0.97, "percent_on_the_guest": 18}, "lowest_empty_orbital": {"eV": 1.24, "percent_on_the_guest": 18}}}}, "HSE06": {"moments_and_shares": "Hirshfeld's and Voronoi's, in our DFT code", "nearest_atoms_of_the_replaced_atom_Å": {"As": [2.48, 2.48, 2.48, 2.48]}, "by_charge": {"+1": {"nearest_atoms_Å": {"As": [2.09, 2.09, 2.09, 2.1]}, "guest_off_its_site_Å": 0.03, "largest_move_of_a_host_atom_Å": 0.4, "the_cell's_moment_μB": 0, "highest_filled_orbital": {"eV": -0.46, "percent_on_the_guest": 0}, "lowest_empty_orbital": {"eV": 1.62, "percent_on_the_guest": 11}}}}, "DD-RSH-CAM": {"moments_and_shares": "Hirshfeld's and Voronoi's, in our DFT code", "nearest_atoms_of_the_replaced_atom_Å": {"As": [2.48, 2.48, 2.48, 2.48]}, "by_charge": {"+1": {"nearest_atoms_Å": {"As": [2.08, 2.09, 2.09, 2.1]}, "guest_off_its_site_Å": 0.03, "largest_move_of_a_host_atom_Å": 0.41, "the_cell's_moment_μB": 0, "highest_filled_orbital": {"eV": -0.45, "percent_on_the_guest": 0}, "lowest_empty_orbital": {"eV": 1.59, "percent_on_the_guest": 11}}, "0": {"no_atom_moved_in_this_functional": true, "nearest_atoms_Å": {"As": [2.12, 2.14, 2.14, 2.15]}, "guest_off_its_site_Å": 0.01, "largest_move_of_a_host_atom_Å": 0.34, "the_cell's_moment_μB": 1, "moment_on_the_guest_μB": 0.12, "highest_filled_orbital": {"eV": 1.03, "percent_on_the_guest": 11}, "lowest_empty_orbital": {"eV": 1.64, "percent_on_the_guest": 11}}}}}, "structure": {"host": {"relaxed_in": "r²SCAN+rVV10", "relaxed_by": "our DFT code", "cell": {"a": 5.973}, "sites": [["In", "3c", 0, 0.5, 0.5], ["Al", "1a", 0, 0, 0], ["As", "4e", 0.2392, 0.2392, 0.2392]], "starting_structure": "an ordered model of a disordered alloy, made by putting other elements into a structure from the Materials Project or the Crystallography Open Database and relaxing it with the learned potential PET-OMat"}, "defect_in_r²SCAN+rVV10": {"supercell_vectors_Å": [[-5.973, -5.973, 5.973], [-5.973, 5.973, 5.973], [-5.973, 0.0, -11.945]], "the_16_nearest_atoms_from_the_guest_by_charge_Å": {"+1": [["As", -1.21, -1.2, 1.2], ["As", 1.21, 1.21, 1.21], ["As", -1.2, 1.21, -1.21], ["As", 1.22, -1.2, -1.21], ["In", 0.06, -2.89, 2.89], ["In", -0.05, -2.89, -2.9], ["In", 2.92, 2.89, -0.06], ["In", -2.92, 2.89, 0.06], ["In", -0.05, 2.9, 2.91], ["In", 0.06, 2.9, -2.91], ["In", -2.9, -2.91, -0.06], ["In", 2.91, -2.91, 0.05], ["In", 2.93, -0.05, 2.9], ["In", -2.92, -0.05, -2.9], ["In", -2.9, 0.06, 2.93], ["In", 2.91, 0.05, -2.94]], "0": [["As", -1.22, -1.23, 1.22], ["As", 1.24, -1.23, -1.24], ["As", -1.23, 1.24, -1.24], ["As", 1.24, 1.24, 1.24], ["In", 0.03, -2.9, 2.91], ["In", -2.91, 2.91, 0.01], ["In", -2.9, -2.91, -0.03], ["In", 2.92, 2.9, -0.02], ["In", -2.9, 0.02, 2.92], ["In", 0.0, -2.9, -2.93], ["In", 0.03, 2.91, -2.92], ["In", 0.0, 2.92, 2.91], ["In", 2.92, -2.91, 0.0], ["In", 2.94, 0.02, 2.91], ["In", -2.92, 0.01, -2.93], ["In", 2.93, 0.02, -2.93]]}}}, "notes": {"on all the methods": ["Charges from +1 to −3 were calculated, in a supercell of 48 atoms whose images lie 10.3 Å apart. There, at one mean-value k-point, away from Γ, VASP relaxed 54 defect structures with PBEsol, and then, with r²SCAN+rVV10, the best at each charge that the defect held. A relaxation stops, often at its first step in the second functional, once it is predicted to gain under 4 meV more in the first or 8 meV in the second (16 after its first step), and that gain is counted. One that runs out of steps may have up to 50 meV left. The size correction (after Kumagai and Oba) uses a static permittivity of 13.6. Of the structures in PBEsol, 28 began from random distortions, at charges of +1, 0 and −1. Where PBEsol left other forms near the best there, the lowest few were relaxed in r²SCAN+rVV10 too. Last, five in PBEsol began from the best structure of a nearby charge. That stage found no clearly lower state that is counted.", "Only the nearest neighbours are listed, so longer bonds may be left out.", "Every value leaves out spin–orbit coupling, which in r²SCAN+rVV10 narrows the host's gap by 0.10 eV (14%).", "The host was relaxed with its symmetry kept. On a coarser k-mesh that both codes took, VASP's gap with the supercell's PAW files differs from our DFT code's in HSE06 by −0.013 eV (−1.3%), and in DD-RSH-CAM by −0.074 eV (−6.4%). The conduction-band bottom is set by our DFT code's gap, so depths below it from VASP's cells would change by as much against VASP's own.", "DD-RSH-CAM's share of exact exchange comes from the electronic permittivity in r²SCAN, and wasn't made self-consistent. Fitted to the screening in the random-phase approximation on r²SCAN's bands, its inverse range is 1.17 Å⁻¹.", "The search can still miss a lower structure. In 91 settled defects of a random sample, twelve further random starting structures at each charge that they held lowered the least energy at some Fermi level by over 0.1 eV in 11, in r²SCAN's first supercell. The median of those falls was 0.4 eV (17% of the gap), and the largest 1.9 eV. Counting unstable charges too, 27 of 424 states fell by over 0.1 eV. This record's values include no such further random structures.", "To scale any error here, 0.1 eV is 9.6% of this crystal's gap in HSE06. The tests and other runs of ours that the methods' notes cite mostly used earlier builds of the programs."], "on r²SCAN+rVV10": ["Aligned by the mean electrostatic potential, HSE06's valence-band top lies 0.17 eV below r²SCAN+rVV10's, and its conduction-band bottom 0.12 eV above r²SCAN+rVV10's, whose gap is 0.74 eV with the supercell's settings. Unless it is said below, a deep level stays put while those edges move, so its depth changes by that edge's shift.", "With r²SCAN+rVV10, VASP also relaxed the states that are stable or nearly so in a larger supercell, of 96 atoms whose images lie 14.6 Å apart, and corrected them likewise. That changed their energies by +0.04 eV at +1, −0.11 eV at 0 and −0.05 eV at −1. In that cell they and the perfect crystal were last relaxed with four k-points in place of one, which by itself changed their energies by up to 0.04 eV. The results include those changes, while the structures are the first cell's. Any other charge takes the change of the nearest one that was repeated. Counting from the valence-band top, the first cell alone gave (+1/0) shallow, under 0.01 eV from the conduction-band bottom by a hydrogen-like model.", "No negative state was found to be stable in the gap (though the crossing (0/−1) lies only 0.21 eV inside the conduction band).", "At a charge of +1, it has 4 As at 2.09 Å, where Al had 4 As at 2.47 Å. At a charge of 0, with one unpaired electron, it has 4 As at 2.14 Å, where Al had 4 As at 2.47 Å.", "At a charge of −1 it or the atoms near it can rearrange, but the best such structure that was found misses being stable by 0.21 eV where it comes nearest: it has 3 As at 1.99 Å, where Al had 4 As at 2.47 Å (of which 1 As is now 3.46 Å away), and lies 1.1 Å off the site.", "These energies put the crystal 8 meV per atom above its competing phases of other formulas, which is within the functional's error, so it is taken as level with them, which narrows the chemical potentials' range or fixes them.", "With the Fermi level at the valence-band top, the formation energy is 7.62 eV at a charge of −2 and 9.27 eV at −3. By these runs those charges are never stable, and in a larger cell the defect may not keep them.", "The chemical potentials rest on energies at 0 K in r²SCAN+rVV10, by our DFT code, of the elements, the host and any competing phases, each relaxed within its symmetry and searched for lower magnetic states in small cells. Those phases were picked from lists of known and predicted crystals by earlier calculations and learned potentials' estimates, so one may have been missed. Unmeasured cells that seem to be only the host with a little of the guest weren't counted."], "on HSE06": ["Our DFT code then relaxed the perfect cell and five of the defect's structures in HSE06, on the same lattice but without dispersion forces. The perfect cell's atoms hardly moved. The valence-band top and the gap of 1.04 eV are HSE06's by our DFT code for the crystal's own cell, whose atoms were relaxed likewise, but on a k-mesh and with its symmetry kept. That hardly changed the gap.", "At each structure's end our DFT code searched for a lower electronic state, with the net spin free. The atoms were held in that search, so it can miss a state that is lower only once they have moved. For the states that count it found none more than 0.03 eV lower.", "With r²SCAN+rVV10, VASP also relaxed the states that are stable or nearly so in a larger supercell, of 96 atoms whose images lie 14.6 Å apart, and corrected them likewise. That changed their energies by +0.04 eV at +1, −0.11 eV at 0 and −0.05 eV at −1. In that cell they and the perfect crystal were last relaxed with four k-points in place of one, which by itself changed their energies by up to 0.04 eV. HSE06 wasn't run in that cell, and its energies at those charges are given the same changes. Any other charge takes the change of the nearest one that was repeated.", "As the Fermi level rises through the gap, the defect's charge goes from +1 to 0. (+1/0) is shallow: no deeper state of its electron was found, and a hydrogen-like model with a calculated band mass of 0.076 free-electron masses binds it by under 0.01 eV. No negative state was found to be stable in the gap (though the crossing (+1/−1) lies only 0.18 eV inside the conduction band).", "Counting from the valence-band top, the study from r²SCAN+rVV10's energies, in the same gap, has (+1/0) at 0.97 eV.", "At a charge of +1, it has 4 As at 2.09 Å, where Al had 4 As at 2.47 Å.", "At a charge of −1 it can rearrange, but the best such structure that was found misses being stable by 0.36 eV where it comes nearest: it has 3 As at 1.99 Å, where Al had 4 As at 2.47 Å (of which 1 As is now 3.46 Å away), and lies 1.1 Å off the site.", "The defect's own relaxation in HSE06 gained 0.01 eV at +1, 0.00 eV at 0, 0.01 eV at −1, 0.01 eV at −2 and 0.02 eV at −3.", "A shallow level's depth isn't the hybrid's own, since the model takes the mass and permittivity that the study in r²SCAN used."], "on DD-RSH-CAM": ["Our DFT code then relaxed the perfect cell and five of the defect's structures in DD-RSH-CAM, on the same lattice but without dispersion forces. The perfect cell's atoms hardly moved. The valence-band top and the gap of 1.15 eV are DD-RSH-CAM's by our DFT code for the crystal's own cell, whose atoms were relaxed likewise, but on a k-mesh and with its symmetry kept. That hardly changed the gap. DD-RSH-CAM's share of exact exchange falls from 100% at short range to 9% at long range, which is the inverse of the crystal's electronic permittivity, and is half way between at 0.4 Å.", "At each structure's end our DFT code searched for a lower electronic state, with the net spin free. The atoms were held in that search, so it can miss a state that is lower only once they have moved. For the states that count it found none more than 0.03 eV lower.", "With r²SCAN+rVV10, VASP also relaxed the states that are stable or nearly so in a larger supercell, of 96 atoms whose images lie 14.6 Å apart, and corrected them likewise. That changed their energies by +0.04 eV at +1, −0.11 eV at 0 and −0.05 eV at −1. In that cell they and the perfect crystal were last relaxed with four k-points in place of one, which by itself changed their energies by up to 0.04 eV. DD-RSH-CAM wasn't run in that cell, and its energies at those charges are given the same changes. Any other charge takes the change of the nearest one that was repeated.", "As the Fermi level rises through the gap, the defect's charge goes from +1 to 0. (+1/0) lies 1.08 eV above the valence-band top and 0.07 eV below the conduction-band bottom. No negative state was found to be stable in the gap (though the crossing (0/−1) lies only 0.24 eV inside the conduction band).", "Counting from the valence-band top, the study from r²SCAN+rVV10's energies, in HSE06's gap of 1.0 eV, has (+1/0) at 0.97 eV. That puts (+1/0) 0.07 eV below HSE06's conduction-band bottom.", "At a charge of +1, it has 4 As at 2.09 Å, where Al had 4 As at 2.47 Å. At a charge of 0, with one unpaired electron and 50% of the atoms' spin on one C and four As, it has 4 As at 2.14 Å, where Al had 4 As at 2.47 Å.", "At a charge of −1 it can rearrange, but the best such structure that was found misses being stable by 0.24 eV where it comes nearest: it has 3 As at 1.99 Å, where Al had 4 As at 2.47 Å (of which 1 As is now 3.44 Å away), and lies 1.2 Å off the site.", "The defect's own relaxation in DD-RSH-CAM gained 0.01 eV at +1, 0.00 eV at 0, 0.01 eV at −1, 0.01 eV at −2 and 0.02 eV at −3."]}, "run_times": ["HSE06 single point, with a search for lower states, in our DFT code (48 atoms): 304 s on 8 vCPUs (Intel Xeon).", "HSE06 relaxation, with a search for lower states, in our DFT code, 6 runs (48 atoms): 327 to 961 s each on 8 vCPUs (AMD EPYC, Intel Xeon).", "HSE06 band edges of the host in our DFT code, 2 runs (8 atoms): 15 to 27 s each on 16 vCPUs (Intel Xeon).", "HSE06 relaxation of the host's own cell in our DFT code (8 atoms): 22 s on 8 vCPUs (Intel Xeon).", "DD-RSH-CAM single point, with a search for lower states, in our DFT code (48 atoms): 290 s on 8 vCPUs (AMD EPYC).", "DD-RSH-CAM relaxation, with a search for lower states, in our DFT code, 6 runs (48 atoms): 138 to 1,813 s each on 8 vCPUs (AMD EPYC, Intel Xeon).", "DD-RSH-CAM band edges of the host in our DFT code, 2 runs (8 atoms): 15 to 18 s each on 16 vCPUs (AMD EPYC).", "DD-RSH-CAM relaxation of the host's own cell in our DFT code (8 atoms): 57 s on 8 vCPUs (Intel Xeon).", "HSE06 single point of a reference in our DFT code, 2 runs (1 to 4 atoms): 7 to 16 s each on 8 vCPUs (AMD EPYC).", "r²SCAN+rVV10 single point, with a search for lower states, in our DFT code, 3 runs (48 atoms): 44 to 208 s each on 8 vCPUs (AMD EPYC, Intel Xeon).", "r²SCAN+rVV10 single point of a reference in our DFT code, 2 runs (1 to 4 atoms): 4 s each on 8 vCPUs (AMD EPYC).", "G₀W₀ of the host in our DFT code (8 atoms): 101 s on 16 vCPUs (Intel Xeon).", "G₀W₀ of a doped supercell in our DFT code (48 atoms): 379 s on 16 vCPUs (Intel Xeon)."]}